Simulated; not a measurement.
{"formula": "Cs3BiO3", "space_group": "P2_13", "property": "electronic permittivity and Born charges", "method": {"name": "HSE06 perturbation theory, with the ions held, on the structure from r²SCAN+rVV10", "program": "dft", "known_error": "In our tests of HSE06 on 19 crystals without moments, the electronic permittivity was typically 2% from the measured one, and at worst 35% too low."}, "notes": ["The indices and the reflectance, at normal incidence, hold well below the gap and above the vibrations, and the polarisability is by Clausius and Mossotti's relation.", "Tensors have x along a and y in the plane of a and b, and a Born tensor is that of the atom at its site's listed position, with a row for each direction of the field. An element's sites are numbered in the structure's order.", "The structure's stability wasn't tested in HSE06.", "The values leave out spin–orbit coupling.", "The remaining notes are on the crystal's structure and ground state.", "Without spin–orbit coupling, a wide gap in r²SCAN+rVV10 of an oxide of Bi is typically within about 10% of the measured edge of absorption."], "caution": "Some of these results are doubtful; see the notes after them.", "values": {"electronic_permittivity": 3.26, "refractive_index": 1.8, "principal_refractive_indices": [1.805, 1.805, 1.805], "birefringence": 0.0, "reflectance_below_the_gap": 0.082, "electronic_polarisability_Å3_per_formula_unit": 19.5, "electronic_permittivity_tensor": [[3.26, 0, 0], [0, 3.26, 0], [0, 0, 3.26]], "born_charges_e": [{"site": "Cs1", "mean": 1.3, "tensor": [[1.3, 0.03, -0.01], [-0.01, 1.3, 0.03], [0.03, -0.01, 1.3]]}, {"site": "Cs2", "mean": 1.26, "tensor": [[1.26, -0.15, -0.14], [-0.14, 1.26, -0.15], [-0.15, -0.14, 1.26]]}, {"site": "Cs3", "mean": 1.47, "tensor": [[1.47, 0.03, -0.05], [-0.05, 1.47, 0.03], [0.03, -0.05, 1.47]]}, {"site": "Bi", "mean": 1.93, "tensor": [[1.93, -0.29, -0.31], [-0.31, 1.93, -0.29], [-0.29, -0.31, 1.93]]}, {"site": "O", "mean": -1.99, "tensor": [[-2.87, 0, 0.14], [0.33, -1.58, -0.05], [0.44, -0.01, -1.52]]}]}, "structure": {"cell": {"a": 9.126}, "sites": [["Cs", "4a", 0.0289, 0.0289, 0.0289], ["Cs", "4a", 0.532, 0.532, 0.532], ["Cs", "4a", 0.7716, 0.7716, 0.7716], ["Bi", "4a", 0.2607, 0.2607, 0.2607], ["O", "12b", 0.0385, 0.255, 0.2979]], "relaxed_in": "r²SCAN+rVV10", "starting_structure": "a calculated one from the Materials Project"}, "ground_state": {"method": "r²SCAN+rVV10", "program": "dft", "energy_above_hull_meV_per_atom": 0, "magnetic_order": "none"}, "notes_on_the_results": {"notes": ["Those differ slightly, which adds to the error of any difference between the runs, and can by itself fail a check.", "The field's k-mesh was a little too coarse. So HSE06's response is corrected by two thirds of the change that r²SCAN shows from that mesh to a converged one, since HSE06's electronic permittivity changed by about that share in our tests. Uncorrected, the mean electronic permittivity is 3.21.", "The remaining notes are on the crystal's structure and ground state.", "Learned potentials relaxed some other structures of this formula and put them higher, and DFT didn't calculate them, so one may still be lower."]}, "run_times": {"this_property": ["HSE06 single point (28 atoms, 4 k-points): 18 s on 16 vCPUs (AMD EPYC).", "HSE06 DFPT permittivity and Born charges with their ground state (28 atoms, 4 k-points): 6.0 min on 32 vCPUs (AMD EPYC).", "r²SCAN DFPT permittivity and Born charges with their ground state (28 atoms, 4 k-points): 56 s on 16 vCPUs (AMD EPYC).", "r²SCAN DFPT permittivity and Born charges with their ground state (28 atoms, 3×3×3 k-mesh, further k-points of its own for the field's response): 28 s on 16 vCPUs (AMD EPYC).", "Together these used 3.6 vCPU-hours."]}}